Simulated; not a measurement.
{"formula": "Zr4NbRu5", "space_group": "P4/mmm", "property": "orbital make-up of the electronic states", "method": {"name": "r²SCAN, with Löwdin's projections of the states", "program": "our DFT code", "known_error": "In our tests on 61 crystals, our DFT code and VASP agreed within 0.05 eV on a centre and 1 point on a share nine times in ten, but another choice of orbitals often changes a share by 10 to 60% of itself, and typically moves a centre by 0.1 eV, or by 0.3 for an early metal's d and 0.7 for a metal's p."}, "notes": ["Our DFT code projects the states on free atoms' orbitals, made orthogonal by Löwdin's method, and our own script averages over energy, so counts and shares are approximate.", "A shell's centre is the mean energy of the middle 80% of its filled states, over all its element's atoms, and its marks are the means around their 10% and 90% points. Its count includes its share of the bonds, so a formally empty shell has one too.", "Energies are from the Fermi level, and states are counted down to −12 eV, or −17 for Zr 4d and Nb 4d. A shell may have gaps between its marks, so its centre is a mean and needn't be a level. Weight in a distant band can pull a mark far out, and the centre too.", "Densities of states are of both spins, and are converged to about 5%, except beside narrow peaks and in dips. Those at the Fermi level are averaged over about 0.1 eV, so beside a steep edge they take in its tail.", "The rest of the states lies in shells that aren't named, such as most elements' outer s, or in no orbital, as between the atoms. Most metals' empty p shells aren't projected on, so their neighbours' counts and shares take in part of that weight."], "caution": "The crystal's structure or ground state is in some doubt; see the notes after the results.", "values": {"filled_shells": {"Zr 4d": {"electrons_per_atom": 2.9, "centre_eV": -3.13, "lower_mark_eV": -4.7, "upper_mark_eV": -1.2}, "Nb 4d": {"electrons_per_atom": 4.0, "centre_eV": -3.45, "lower_mark_eV": -5.1, "upper_mark_eV": -1.0}, "Ru 4d": {"electrons_per_atom": 7.4, "centre_eV": -3.07, "lower_mark_eV": -4.6, "upper_mark_eV": -1.7}}, "states_at_the_fermi_level_per_eV_per_atom": 0.4, "mean_states_per_eV_per_atom_in_ranges_from_the_fermi_level": {"−1.5 to 0 eV": 0.35, "−0.3 to 0 eV": 0.31, "0 to 0.3 eV": 0.66, "0 to 1.5 eV": 1.23}, "shares_at_the_fermi_level_percent": {"Ru 4d": 49, "Zr 4d": 22, "Nb 4d": 20, "the rest": 8}, "states_at_the_fermi_level_per_eV_per_atom_of_its_element": {"Zr 4d": 0.23, "Nb 4d": 0.8, "Ru 4d": 0.4}}, "structure": {"cell": {"a": 3.238, "c": 16.173}, "sites": [["Zr", "2g", 0, 0, 0.1975], ["Zr", "2g", 0, 0, 0.3991], ["Nb", "1a", 0, 0, 0], ["Ru", "1d", 0.5, 0.5, 0.5], ["Ru", "2h", 0.5, 0.5, 0.0949], ["Ru", "2h", 0.5, 0.5, 0.2976]], "relaxed_in": "r²SCAN", "starting_structure": "a calculated one from the Alexandria database"}, "ground_state": {"method": "r²SCAN", "program": "our DFT code", "energy_above_hull_meV_per_atom": 23, "magnetic_order": "ferromagnetic", "kind_of_order_is_decided_in_this_method": false}, "notes_on_the_results": {"notes": ["Within 1.5 eV of the Fermi level the density of states, per eV and atom and averaged over about 0.1 eV, is highest (1.49) at the upper end of that range. Within 1.5 eV of the Fermi level it is lowest (0.26) at −0.40 eV.", "The remaining notes are on the crystal's structure and ground state.", "The magnetic order is undecided, since the lowest states are too close to rank with confidence. DFT often gives a metal weak moments that the real one lacks, so this one's may not be real."]}, "run_times": {"this_property": ["Our DFT code, r²SCAN single point with density of states, 3 runs (10 atoms, 1,600-point k-mesh for the density of states, spin-polarised): from 51 s (363 k-points) to 94 s (1,156 k-points) on 16 vCPUs (AMD EPYC), summing to 3.4 min."]}}